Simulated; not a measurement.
{"series": "Ions by the loss of OMe from SnH₃₋ₙ(OMe)ₙ, in the gas", "what_changes": "the number of H ligands that OMe replaces, n", "about": "These values are gathered from the members' own records, and the series may have further members that aren't given here. A pair of members is compared in the methods that have both. The methods disagree on it if two put it in opposite orders, each by more than any stated margin, and it's otherwise too close to tell if one is within that margin. Signs are counted likewise. A percentage is null where the mean size is within the margin. Agreement between methods doesn't show that they're right.", "quantities": [{"quantity": "the threshold at 0 K of dissociative attachment, with the electron on what is lost, in eV", "methods_and_checks": ["A threshold is the least energy that an electron has to bring for the parts at rest, with no barrier or resonance calculated, and a negative one means that the step gives out energy. Single points in PySCF, in a triple-zeta basis with diffuse functions (quadruple zeta for CCSD(T)), on ωB97X-D3(BJ) structures, with a shared spin–orbit shift and, unless the value is vertical, zero-point energy. A member may never have been made. Each ion has the lowest form that any start reached. Other isomers weren't searched for, and may lie lower. Thresholds of attachment aren't checked against measurements."], "members": [{"member": "e⁻ + SnH2(OMe) → SnH2 + OCH3⁻", "ωB97M-V": 0.66, "PBE0-D3(BJ)": 0.72, "r²SCAN-D4": 0.81, "B2GP-PLYP-D3(BJ)": 0.69, "CCSD(T)": 0.66}, {"member": "e⁻ + SnH(OMe)2 → SnH(OMe) + OCH3⁻", "ωB97M-V": 0.24, "PBE0-D3(BJ)": 0.3, "r²SCAN-D4": 0.39, "B2GP-PLYP-D3(BJ)": 0.25, "CCSD(T)": 0.25}, {"member": "e⁻ + Sn(OMe)3 → Sn(OMe)2 + OCH3⁻", "ωB97M-V": -0.32, "PBE0-D3(BJ)": -0.25, "r²SCAN-D4": -0.15, "B2GP-PLYP-D3(BJ)": -0.35, "CCSD(T)": -0.31}], "agreement": {"margin": 0.05, "all methods": {"on_each_member's_sign": {"agree": 3, "disagree": 0}, "on_each_pair's_order": {"agree": 3, "disagree": 0}}, "PBE0-D3(BJ) against ωB97M-V": {"on_each_member's_sign": {"agree": 3, "disagree": 0}, "on_each_pair's_order": {"agree": 3, "disagree": 0}, "mean_difference": 0.0633, "mean_absolute_difference_as_percent_of_the_mean_size": 15.6, "mean_absolute_difference_in_changes_between_members_as_percent_of_their_mean_size": 1.0}, "r²SCAN-D4 against ωB97M-V": {"on_each_member's_sign": {"agree": 3, "disagree": 0}, "on_each_pair's_order": {"agree": 3, "disagree": 0}, "mean_difference": 0.157, "mean_absolute_difference_as_percent_of_the_mean_size": 38.5, "mean_absolute_difference_in_changes_between_members_as_percent_of_their_mean_size": 2.0}, "B2GP-PLYP-D3(BJ) against ωB97M-V": {"on_each_member's_sign": {"agree": 3, "disagree": 0}, "on_each_pair's_order": {"agree": 3, "disagree": 0}, "mean_difference": 0.00333, "mean_absolute_difference_as_percent_of_the_mean_size": 5.7, "mean_absolute_difference_in_changes_between_members_as_percent_of_their_mean_size": 6.1}, "CCSD(T) against ωB97M-V": {"on_each_member's_sign": {"agree": 3, "disagree": 0}, "on_each_pair's_order": {"agree": 3, "disagree": 0}, "mean_difference": 0.00667, "mean_absolute_difference_as_percent_of_the_mean_size": 1.6, "mean_absolute_difference_in_changes_between_members_as_percent_of_their_mean_size": 1.0}}}, {"quantity": "the threshold at 0 K of dissociative ionisation, in eV", "methods_and_checks": ["A threshold is the least energy that an electron has to bring for the parts at rest, with no barrier or resonance calculated, and a negative one means that the step gives out energy. Single points in PySCF, in a triple-zeta basis with diffuse functions (quadruple zeta for CCSD(T)), on ωB97X-D3(BJ) structures, with a shared spin–orbit shift and, unless the value is vertical, zero-point energy. A member may never have been made. Each ion has the lowest form that any start reached. Other isomers weren't searched for, and may lie lower. The check that follows covers only the members that are marked as within it. On 16 measured thresholds of dissociative ionisation (of halomethanes, three hydrides and three carbonyls), ωB97M-V is off by a mean of 0.25 eV (2.1%), which passes the limit of 3% that was set beforehand, as do its trends."], "members": [{"member": "e⁻ + SnH2(OMe) → SnH2⁺ (as loosely held pieces) + OCH3 + 2 e⁻", "note": "SnH2⁺ has 2 stretched or broken Sn–H bonds (2.47 Å) and 1 new H–H contact at a bonding distance (0.76 Å). Without the long bonds, its pieces are Sn (Hirshfeld charge +0.86) and H2 (Hirshfeld charge +0.14). So this value isn't comparable with an intact ion's.", "ωB97M-V": 9.84, "PBE0-D3(BJ)": 9.84, "r²SCAN-D4": 10.01, "B2GP-PLYP-D3(BJ)": 9.81, "CCSD(T)": 9.95}, {"member": "e⁻ + SnH(OMe)2 → SnH(OMe)⁺ + OCH3 + 2 e⁻", "ωB97M-V": 10.29, "PBE0-D3(BJ)": 10.15, "r²SCAN-D4": 10.16, "B2GP-PLYP-D3(BJ)": 10.29, "CCSD(T)": 10.44}, {"member": "e⁻ + Sn(OMe)3 → Sn(OMe)2⁺ (rearranged) + OCH3 + 2 e⁻", "note": "Sn(OMe)2⁺ has 1 stretched or broken C–H bond (2.16 Å) and 1 new O–H contact at a bonding distance (0.98 Å). So this value isn't comparable with an intact ion's.", "ωB97M-V": 9.49, "PBE0-D3(BJ)": 9.38, "r²SCAN-D4": 9.5, "B2GP-PLYP-D3(BJ)": 9.49, "CCSD(T)": 9.68}], "agreement": {"margin": 0.05, "all methods": {"on_each_member's_sign": {"agree": 3, "disagree": 0}, "on_each_pair's_order": {"agree": 3, "disagree": 0}}, "PBE0-D3(BJ) against ωB97M-V": {"on_each_member's_sign": {"agree": 3, "disagree": 0}, "on_each_pair's_order": {"agree": 3, "disagree": 0}, "mean_difference": -0.0833, "mean_absolute_difference_as_percent_of_the_mean_size": 0.8, "mean_absolute_difference_in_changes_between_members_as_percent_of_their_mean_size": 17.5}, "r²SCAN-D4 against ωB97M-V": {"on_each_member's_sign": {"agree": 3, "disagree": 0}, "on_each_pair's_order": {"agree": 3, "disagree": 0}, "mean_difference": 0.0167, "mean_absolute_difference_as_percent_of_the_mean_size": 1.0, "mean_absolute_difference_in_changes_between_members_as_percent_of_their_mean_size": 37.5}, "B2GP-PLYP-D3(BJ) against ωB97M-V": {"on_each_member's_sign": {"agree": 3, "disagree": 0}, "on_each_pair's_order": {"agree": 3, "disagree": 0}, "mean_difference": -0.01, "mean_absolute_difference_as_percent_of_the_mean_size": 0.1, "mean_absolute_difference_in_changes_between_members_as_percent_of_their_mean_size": 3.7}, "CCSD(T) against ωB97M-V": {"on_each_member's_sign": {"agree": 3, "disagree": 0}, "on_each_pair's_order": {"agree": 3, "disagree": 0}, "mean_difference": 0.15, "mean_absolute_difference_as_percent_of_the_mean_size": 1.5, "mean_absolute_difference_in_changes_between_members_as_percent_of_their_mean_size": 10.0}}}, {"quantity": "the threshold at 0 K of dissociative attachment, with the electron on what remains, in eV", "methods_and_checks": ["A threshold is the least energy that an electron has to bring for the parts at rest, with no barrier or resonance calculated, and a negative one means that the step gives out energy. Single points in PySCF, in a triple-zeta basis with diffuse functions (quadruple zeta for CCSD(T)), on ωB97X-D3(BJ) structures, with a shared spin–orbit shift and, unless the value is vertical, zero-point energy. A member may never have been made. Each ion has the lowest form that any start reached. Other isomers weren't searched for, and may lie lower. Thresholds of attachment aren't checked against measurements."], "members": [{"member": "e⁻ + SnH2(OMe) → SnH2⁻ + OCH3", "ωB97M-V": 0.98, "PBE0-D3(BJ)": 0.86, "r²SCAN-D4": 0.85, "B2GP-PLYP-D3(BJ)": 1.08, "CCSD(T)": 1.03}, {"member": "e⁻ + SnH(OMe)2 → SnH(OMe)⁻ + OCH3", "ωB97M-V": 0.82, "PBE0-D3(BJ)": 0.72, "r²SCAN-D4": 0.75, "B2GP-PLYP-D3(BJ)": 0.91, "CCSD(T)": 0.9}, {"member": "e⁻ + Sn(OMe)3 → Sn(OMe)2⁻ + OCH3", "ωB97M-V": 0.46, "PBE0-D3(BJ)": 0.4, "r²SCAN-D4": 0.47, "B2GP-PLYP-D3(BJ)": 0.53, "CCSD(T)": 0.56}], "agreement": {"margin": 0.05, "all methods": {"on_each_member's_sign": {"agree": 3, "disagree": 0}, "on_each_pair's_order": {"agree": 3, "disagree": 0}}, "PBE0-D3(BJ) against ωB97M-V": {"on_each_member's_sign": {"agree": 3, "disagree": 0}, "on_each_pair's_order": {"agree": 3, "disagree": 0}, "mean_difference": -0.0933, "mean_absolute_difference_as_percent_of_the_mean_size": 12.4, "mean_absolute_difference_in_changes_between_members_as_percent_of_their_mean_size": 11.5}, "r²SCAN-D4 against ωB97M-V": {"on_each_member's_sign": {"agree": 3, "disagree": 0}, "on_each_pair's_order": {"agree": 3, "disagree": 0}, "mean_difference": -0.0633, "mean_absolute_difference_as_percent_of_the_mean_size": 9.3, "mean_absolute_difference_in_changes_between_members_as_percent_of_their_mean_size": 26.9}, "B2GP-PLYP-D3(BJ) against ωB97M-V": {"on_each_member's_sign": {"agree": 3, "disagree": 0}, "on_each_pair's_order": {"agree": 3, "disagree": 0}, "mean_difference": 0.0867, "mean_absolute_difference_as_percent_of_the_mean_size": 11.5, "mean_absolute_difference_in_changes_between_members_as_percent_of_their_mean_size": 5.8}, "CCSD(T) against ωB97M-V": {"on_each_member's_sign": {"agree": 3, "disagree": 0}, "on_each_pair's_order": {"agree": 3, "disagree": 0}, "mean_difference": 0.0767, "mean_absolute_difference_as_percent_of_the_mean_size": 10.2, "mean_absolute_difference_in_changes_between_members_as_percent_of_their_mean_size": 9.6}}}]}